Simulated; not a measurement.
{"formula": "NaH4I", "space_group": "Immm", "property": "band gap", "method": {"name": "HSE06, without phonons or spin–orbit coupling, but for the values that name the coupling", "program": "dft"}, "notes": ["The change that spin–orbit coupling makes to the gap is from HSE06 made self-consistent with it.", "Coordinates of k are in the reciprocal axes of the conventional cell."], "values": {"band_gap_eV": 5.58, "gap_type": "indirect", "valence_top_at": "zone-boundary point k = (0, 0.5, 0.5)", "conduction_bottom_at": "zone-boundary point k = (0.5, 0.5, 0)", "least_direct_gap_eV": 5.77, "least_direct_gap_at": "zone-boundary point k = (0.5, 0.5, 0)", "band_gap_with_spin_orbit_eV": 5.41, "least_direct_gap_with_spin_orbit_eV": 5.5}, "structure": {"cell": {"a": 4.362, "b": 4.407, "c": 12.831}, "sites": [["Na", "2a", 0, 0, 0], ["H", "8l", 0, 0.0846, 0.1971], ["I", "2c", 0.5, 0.5, 0]], "relaxed_in": "r²SCAN+rVV10", "starting_structure": "a calculated one from the Alexandria database"}, "ground_state": {"method": "r²SCAN+rVV10", "program": "dft", "energy_above_hull_meV_per_atom": 47, "band_gap_eV": 4.99, "band_gap_with_spin_orbit_eV": 4.83, "magnetic_order": "none"}, "notes_on_the_results": {"notes": ["The remaining notes are on the crystal's structure and ground state.", "The crystal's relaxation began in space group P-1 with 6 atoms in the primitive cell, and ended within 0.03 Å of the higher symmetry of space group Immm."], "on_the_method": {"known_error": "In our tests on ten ionic halides to which it gave 4 to 6 eV, HSE06 was 1.1 to 2.6 eV narrower than the measured band gap."}}, "run_times": {"this_property": ["HSE06 single point with band energies, 2 runs (6 atoms): 6 s (40 k-points, bands at 1 k-point) and 10 s (54 k-points, bands at 9 k-points) on 16 vCPUs (Intel Xeon).", "HSE06+SOC single point with band energies (6 atoms, 40 k-points, bands at 1 k-point): 17 s on 16 vCPUs (Intel Xeon).", "Together these used 8.8 vCPU-minutes."]}}